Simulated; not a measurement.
{"material": "In(101) on Al₂O₃(0001) (corundum structure)", "family": "metal films on oxides and halides", "design": {"metal": "In(101)", "substrate": "Al2O3(0001)"}, "interface": "In(101) on Al₂O₃(0001) (corundum structure)", "metal_structure": "body-centred tetragonal", "model": "A clean film on a clean face, at 0 K. It is strained to a common cell with at least six of its atoms to a layer, and never to a smaller one or a multiple of that, even where the two lattices match, so it usually meets the face at many different sites. The work of adhesion is the work to part them, or twice the metal's surface energy if that is less. The contact angle follows from it by the Young–Dupré equation.", "method": "r²SCAN+rVV10 with PAW at 450 eV, in the DFT code. The learned potential PET-MAD searched for the face's reconstruction and the film's placing, and DFT relaxed the lowest that it found, with the ceramic's lower half held and the film's outer layers rigid. There is no dipole correction. Each material's crystal and surface energy, and an insulator's band edges, were calculated once beforehand, and aren't among this design's timed runs.", "check_against_measurements": {"summary": "The work of adhesion was compared with published wetting, mostly read at second hand (Harding 1970, Ogino 1973, Li 1992, Gladkikh 2015, and others). Nearly all is of liquid drops, whose works were divided by 0.78, the median ratio of the liquids' measured tensions to the calculated surface energies. On 46 pairs, changes were 0.73 J/m² off, against 0.84 for predicting none, but changes of substrate alone were no better than predicting none, and Fe, Co and Ni on silica came out about 1 J/m² too low. So the least change is supported only for a change of metal. A single contact angle, fitted to all pairs, does better, at 0.60. Pairs that reacted in the laboratory were left out, though some are allowed here, such as Ti on MgO. The angle was not scored, and the height and the barrier are unchecked. Three pairs that were found later, on Y₂O₃ and BaTiO₃, were missed by 0.4 to 0.6 J/m², and leave those figures nearly as they are. Only 16 of the listed crystals were compared, so the rest are unchecked, as are films of Sb, Bi and compounds.", "properties": {"work of adhesion": {"bar": "missed, with an error in a change of 0.73 J/m² where at most 0.45 was allowed, and 73% of signs right where 80% were needed", "least_change_taken_as_resolved": "0.8 J/m²"}}, "failed": {"a work of adhesion's change between two substrates": "an error in a change of 0.68 J/m², against a bar of 0.45 and 0.60 for predicting no change"}}, "caution": "Some of these results are doubtful; see the notes after them.", "work_of_adhesion_J_per_m2": 0.75, "work_to_part_J_per_m2": 0.75, "work_to_part_before_sides_relax_J_per_m2": 1.17, "work_to_part_by_PET_MAD_J_per_m2": 0.5, "contact_angle_degrees": 64, "metal_surface_energy_J_per_m2": 0.52, "ceramic_surface_energy_mean_of_both_faces_J_per_m2": 2.13, "first_layer_above_highest_ceramic_atom_angstrom": 2.44, "first_layer_to_nearest_ceramic_atom": {"In–Al": {"least_angstrom": 2.82, "mean_angstrom": 3.11}, "In–O": {"least_angstrom": 2.4, "mean_angstrom": 3.13}}, "area_angstrom2": 78.2, "film_principal_strains": [-0.0187, -0.0676], "angle_as_laid_between_film_shortest_in_plane_bond_and_face_shortest_repeat_degrees": 0.0, "k_mesh": [3, 3, 1], "electron_barrier_with_HSE06_edges_eV": 4.86, "ceramic_HSE06_gap_on_its_mesh_eV": 8.16, "barrier_range_over_the_middle_atoms_eV": 0.28, "barrier_definition": "The bulk's HSE06 conduction edge, lined up on the electrostatic potential at the slab's middle atoms, less the slab's r²SCAN+rVV10 Fermi level. The range is the span of those atoms' line-ups. That span is between single sites of a thin, relaxed slab, and isn't the mean's error. In 101 test designs the innermost atoms alone moved the mean by at most about 0.25 eV.", "bulk_HSE06_and_r2SCAN_edges_seconds_on_16_CPUs": 27, "structure_relaxed_by_PET_MAD": {"cell_angstrom": [[9.504, 0.0, 0.0], [-4.752, 8.231, 0.0], [0.0, 0.0, 29.367]], "elements": ["Al", "Al", "Al", "Al", "O", "O", "O", "O", "O", "O", "O", "O", "O", "O", "O", "O", "Al", "Al", "Al", "Al", "Al", "Al", "Al", "Al", "O", "O", "O", "O", "O", "O", "O", "O", "O", "O", "O", "O", "Al", "Al", "Al", "Al", "Al", "Al", "Al", "Al", "O", "O", "O", "O", "O", "O", "O", "O", "O", "O", "O", "O", "Al", "Al", "Al", "Al", "Al", "Al", "Al", "Al", "O", "O", "O", "O", "O", "O", "O", "O", "O", "O", "O", "O", "Al", "Al", "Al", "Al", "In", "In", "In", "In", "In", "In", "In", "In", "In", "In", "In", "In", "In", "In", "In", "In", "In", "In", "In", "In", "In", "In", "In", "In", "In", "In", "In", "In", "In", "In", "In", "In", "In", "In", "In", "In"], "positions_angstrom": [[-0.002, 2.741, 5.5], [-2.378, 6.857, 5.5], [4.75, 2.741, 5.5], [2.374, 6.857, 5.5], [3.876, 1.307, 5.658], [1.5, 5.422, 5.658], [8.628, 1.307, 5.658], [6.252, 5.422, 5.658], [1.678, 2.702, 5.659], [-0.698, 6.817, 5.659], [6.43, 2.702, 5.659], [4.054, 6.817, 5.659], [1.569, 0.101, 5.658], [-0.807, 4.216, 5.658], [6.321, 0.101, 5.658], [3.945, 4.216, 5.658], [4.75, 8.229, 6.536], [7.127, 4.114, 6.536], [-0.002, 8.229, 6.536], [2.374, 4.114, 6.536], [2.375, 1.37, 6.803], [-0.002, 5.486, 6.803], [7.127, 1.37, 6.803], [4.751, 5.486, 6.803], [-1.479, 8.226, 7.804], [0.897, 4.111, 7.804], [3.273, 8.226, 7.804], [5.649, 4.111, 7.804], [-1.635, 2.836, 7.804], [-4.011, 6.952, 7.804], [3.118, 2.836, 7.804], [0.742, 6.952, 7.804], [0.735, 1.281, 7.804], [-1.641, 5.396, 7.804], [5.487, 1.281, 7.804], [3.111, 5.396, 7.804], [-0.0, 2.744, 8.661], [-2.376, 6.859, 8.661], [4.752, 2.744, 8.661], [2.376, 6.859, 8.661], [-0.008, -0.004, 9.142], [-2.377, 4.115, 9.149], [4.759, -0.006, 9.142], [2.376, 4.124, 9.14], [1.471, 2.737, 9.986], [-0.907, 6.856, 10.019], [6.221, 2.74, 9.982], [3.852, 6.852, 9.985], [-0.732, 4.03, 9.996], [-3.102, 8.137, 9.985], [4.006, 4.014, 10.005], [1.644, 8.139, 9.984], [-0.726, 1.469, 10.004], [-3.107, 5.588, 10.006], [4.006, 1.469, 9.984], [1.632, 5.588, 9.982], [2.376, 1.372, 10.878], [0.01, 5.48, 10.978], [7.128, 1.382, 10.985], [4.752, 5.492, 10.995], [-0.004, 2.75, 11.263], [-2.382, 6.851, 11.263], [4.754, 2.755, 11.252], [2.374, 6.862, 11.236], [0.885, 1.397, 12.166], [-1.522, 5.534, 12.223], [5.619, 1.448, 12.126], [3.243, 5.561, 12.135], [3.104, 0.06, 12.161], [0.723, 4.154, 12.133], [7.808, 0.039, 12.135], [5.447, 4.161, 12.135], [3.142, 2.638, 12.162], [0.796, 6.762, 12.135], [7.934, 2.654, 12.132], [5.551, 6.787, 12.138], [4.701, 8.209, 12.572], [7.094, 4.071, 12.608], [0.054, 8.246, 12.556], [2.382, 4.155, 12.569], [5.037, 1.13, 15.456], [3.938, 4.372, 15.26], [2.348, 1.354, 14.038], [2.028, 6.823, 15.122], [0.846, 3.734, 15.423], [8.564, 1.116, 15.393], [-0.968, 6.093, 14.59], [6.911, 3.67, 15.519], [5.722, 6.962, 15.371], [0.627, 7.548, 18.106], [3.784, 2.09, 18.114], [-2.489, 7.574, 18.117], [2.227, 4.846, 18.1], [0.676, 2.06, 18.134], [3.819, 7.548, 18.124], [-0.961, 4.835, 18.115], [6.999, 2.043, 18.21], [5.385, 4.806, 18.162], [0.68, 7.609, 21.168], [3.848, 2.122, 21.168], [-2.488, 7.609, 21.168], [2.264, 4.866, 21.168], [0.68, 2.122, 21.168], [3.848, 7.609, 21.168], [-0.904, 4.866, 21.168], [7.016, 2.122, 21.168], [5.432, 4.866, 21.168], [3.694, 0.204, 23.867], [2.11, 2.948, 23.867], [0.526, 0.204, 23.867], [0.526, 5.691, 23.867], [-1.058, 2.948, 23.867], [6.862, 0.204, 23.867], [-2.642, 5.691, 23.867], [5.278, 2.948, 23.867], [3.694, 5.691, 23.867]]}, "structure_relaxed_by_DFT": {"cell_angstrom": [[9.504, 0.0, 0.0], [-4.752, 8.231, 0.0], [0.0, 0.0, 29.367]], "elements": ["Al", "Al", "Al", "Al", "O", "O", "O", "O", "O", "O", "O", "O", "O", "O", "O", "O", "Al", "Al", "Al", "Al", "Al", "Al", "Al", "Al", "O", "O", "O", "O", "O", "O", "O", "O", "O", "O", "O", "O", "Al", "Al", "Al", "Al", "Al", "Al", "Al", "Al", "O", "O", "O", "O", "O", "O", "O", "O", "O", "O", "O", "O", "Al", "Al", "Al", "Al", "Al", "Al", "Al", "Al", "O", "O", "O", "O", "O", "O", "O", "O", "O", "O", "O", "O", "Al", "Al", "Al", "Al", "In", "In", "In", "In", "In", "In", "In", "In", "In", "In", "In", "In", "In", "In", "In", "In", "In", "In", "In", "In", "In", "In", "In", "In", "In", "In", "In", "In", "In", "In", "In", "In", "In", "In", "In", "In"], "positions_angstrom": [[-0.002, 2.741, 5.5], [-2.378, 6.857, 5.5], [4.75, 2.741, 5.5], [2.374, 6.857, 5.5], [3.876, 1.307, 5.658], [1.5, 5.422, 5.658], [8.628, 1.307, 5.658], [6.252, 5.422, 5.658], [1.678, 2.702, 5.659], [-0.698, 6.817, 5.659], [6.43, 2.702, 5.659], [4.054, 6.817, 5.659], [1.569, 0.101, 5.658], [-0.807, 4.216, 5.658], [6.321, 0.101, 5.658], [3.945, 4.216, 5.658], [4.75, 8.229, 6.536], [7.127, 4.114, 6.536], [-0.002, 8.229, 6.536], [2.374, 4.114, 6.536], [2.375, 1.37, 6.803], [-0.002, 5.486, 6.803], [7.127, 1.37, 6.803], [4.751, 5.486, 6.803], [-1.479, 8.226, 7.804], [0.897, 4.111, 7.804], [3.273, 8.226, 7.804], [5.649, 4.111, 7.804], [-1.635, 2.836, 7.804], [-4.011, 6.952, 7.804], [3.118, 2.836, 7.804], [0.742, 6.952, 7.804], [0.735, 1.281, 7.804], [-1.641, 5.396, 7.804], [5.487, 1.281, 7.804], [3.111, 5.396, 7.804], [0.0, 2.744, 8.661], [-2.376, 6.859, 8.661], [4.752, 2.744, 8.661], [2.376, 6.859, 8.661], [-0.01, -0.004, 9.13], [-2.38, 4.115, 9.138], [4.757, -0.004, 9.13], [2.376, 4.124, 9.128], [1.467, 2.741, 9.979], [-0.912, 6.857, 10.01], [6.216, 2.74, 9.974], [3.848, 6.852, 9.981], [-0.734, 4.03, 9.99], [-3.108, 8.134, 9.98], [4.005, 4.014, 9.995], [1.639, 8.137, 9.98], [-0.728, 1.471, 9.992], [-3.11, 5.587, 10.005], [4.004, 1.469, 9.978], [1.63, 5.589, 9.976], [2.37, 1.373, 10.87], [0.008, 5.479, 10.957], [7.126, 1.382, 10.97], [4.745, 5.489, 10.987], [-0.006, 2.75, 11.254], [-2.389, 6.855, 11.253], [4.746, 2.754, 11.243], [2.368, 6.861, 11.234], [0.884, 1.392, 12.144], [-1.524, 5.531, 12.211], [5.615, 1.447, 12.115], [3.234, 5.552, 12.124], [3.102, 0.062, 12.146], [0.719, 4.156, 12.129], [7.806, 0.041, 12.12], [5.441, 4.159, 12.13], [3.134, 2.638, 12.149], [0.78, 6.764, 12.126], [7.93, 2.653, 12.117], [5.548, 6.788, 12.144], [4.693, 8.214, 12.586], [7.087, 4.065, 12.615], [0.051, 8.253, 12.569], [2.377, 4.152, 12.594], [5.11, 1.103, 15.34], [4.038, 4.272, 15.153], [2.351, 1.331, 14.046], [2.12, 6.701, 15.313], [0.883, 3.706, 15.325], [8.542, 1.073, 15.213], [-0.85, 6.092, 14.46], [6.998, 3.651, 15.408], [5.76, 6.873, 15.234], [0.626, 7.579, 18.033], [3.776, 2.158, 17.95], [-2.457, 7.622, 17.955], [2.238, 4.869, 17.989], [0.673, 2.064, 17.978], [3.842, 7.58, 18.004], [-0.93, 4.868, 17.976], [7.009, 2.067, 18.053], [5.417, 4.858, 18.012], [0.692, 7.614, 21.036], [3.86, 2.126, 21.036], [-2.476, 7.614, 21.036], [2.276, 4.87, 21.036], [0.692, 2.126, 21.036], [3.86, 7.614, 21.036], [-0.892, 4.87, 21.036], [7.028, 2.126, 21.036], [5.444, 4.87, 21.036], [3.706, 0.208, 23.736], [2.122, 2.952, 23.736], [0.538, 0.208, 23.736], [0.538, 5.696, 23.736], [-1.046, 2.952, 23.736], [6.874, 0.208, 23.736], [-2.63, 5.696, 23.736], [5.29, 2.952, 23.736], [3.706, 5.696, 23.736]]}, "notes_on_the_results": {"known_limit": "The work to part is the strained film's, while the metal's surface energy is the unstrained one. The contact angle, the cap on the work of adhesion and any interface energy therefore mix the two, and may be biased where the strain changes the film's area by over 5%, as it does in this cell. The size of that bias wasn't calculated. Some atoms of the film's first layer have been pulled away from its other layers, to over 1.3 times their distance as laid. Parting the film just behind that layer wasn't calculated.", "warnings": ["The ceramic's highest atom, from which the height is taken, is one Al that stands 0.33 Å higher than the top of the bare face. It needn't have risen alone.", "In every placing that PET-MAD tried, some atom left its layer, so this interface is not abrupt."]}, "run_times": ["search of a film's placings with PET-MAD (116 atoms): 94 s on 16 vCPUs (Intel Xeon).", "r²SCAN+rVV10 relaxation of a slab, 5 runs (36 to 116 atoms): 31 to 176 s each on 16 vCPUs (AMD EPYC).", "r²SCAN+rVV10 levels of a slab (116 atoms): 84 s on 16 vCPUs (Intel Xeon)."]}